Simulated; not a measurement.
{"material": "amorphous Si₆₅Al₁₈B₁₇ oxynitride with 64% N", "family": "silicate glasses and oxynitrides", "design": {"base": "Si", "second": "B", "second_percent": 17, "third": "Al", "third_percent": 18, "fourth": null, "fourth_percent": 0, "nitrogen": 64}, "nominal_atomic_percent": {"Al": 7.55, "B": 7.14, "N": 37.14, "O": 20.89, "Si": 27.28}, "method": "One cell of this glass, which learned potentials quenched from the melt and DFT then relaxed. One cell's values scatter about the glass's. Springs kept the hot anions from pairing. So fast a quench leaves more disorder than a real glass has, and the composition may really crystallise or unmix. VASP then calculated the cells in r²SCAN+rVV10 at one k-point, without spin. A cell counts as relaxed if no force is over 0.15 eV/Å. A learned potential proposes how the ions follow a strain or a field, and directions in which it slides are pinned. That can leave one cell's modulus a fifth too high. The moduli are Voigt's averages, an upper bound. Neighbours are counted within 1.32 times the cation's usual distance to its three nearest anions, and their means are over the cations. The mean bond length averages each kind of bond's median. The formation energy is from the elements' crystals and molecules, whose runs had their own cutoff and k-meshes, with no correction. The electrons' responses are plain r²SCAN's. The spectrum is of independent electrons on a finer mesh, with the empty bands raised by HSE06's shift. Tauc's line is fitted where α is 30,000 to 200,000 per cm, and no gap is given where it ends well below the cells' lowest transitions. The index is at 633 nm, from ε∞ in a finite field, with that spectrum's dispersion.", "check_against_measurements": {"summary": "Against measurements on dense films and bulk glasses of oxides and oxynitrides, this method's mean error, and its root-mean-square error in a change, were: density 1% low and 5% (45 cases); Young's modulus 18% low and 21% (29 cases); index 1% high and 3% (34 cases); dielectric constant κ 3% low and 37% (76 cases); Tauc gap 13% low and 23% (31 cases, and 1 with no value). Over amorphous materials of all sorts, they were 1% high and 2% for 50 bond lengths, and 1% high and 13% for 53 coordination numbers. No formation energy or thermal conductivity was compared.", "properties": {"density": {"bar": "met", "least_change_taken_as_resolved": "12%"}, "Young's modulus": {"bar": "missed, with an error in a change of 21% (23% among films), against a bar of 11% and 64% for predicting no change", "least_change_taken_as_resolved": "26%"}, "refractive index": {"bar": "missed, with an error in a change of 4.1% among films, against a bar of 3.5% and 19% for predicting no change", "least_change_taken_as_resolved": "7%"}, "dielectric constant κ": {"bar": "missed, with an error in a change of 37% (45% among films), against a bar of 15% and 90% for predicting no change", "least_change_taken_as_resolved": "57%"}, "Tauc gap": {"bar": "missed, with an error in a change of 23%, against a bar of 9% and 39% for predicting no change", "least_change_taken_as_resolved": "26%"}, "mean bond length": {"bar": "missed, with an error in a change of 2.7% among films, against a bar of 2% and 22% for predicting no change", "least_change_taken_as_resolved": "4%"}, "mean coordination number": {"bar": "missed, with an error in a change of 13% (15% among films), against a bar of 10% and 69% for predicting no change", "least_change_taken_as_resolved": "17%"}}}, "caution": "Some of these results are doubtful; see the notes after them.", "atoms_in_the_cell": {"Al": 7, "B": 7, "N": 38, "O": 20, "Si": 28}, "density_g_per_cm3": 2.831, "youngs_modulus_gpa": 188.719, "mean_coordination": 3.905, "mean_bond_length_angstrom": 1.703, "formation_energy_ev_per_atom": -1.653, "static_dielectric_constant": 7.444, "refractive_index": 1.868, "tauc_gap_ev": 4.704, "bulk_modulus_gpa": 124.413, "shear_modulus_gpa": 75.658, "electronic_dielectric_constant": 3.407, "hse06_gap_between_levels_at_gamma_ev": 4.641, "failures": [], "structure_from_the_learned_potential": {"cubic_cell_side_angstrom": 10.396, "positions_angstrom": {"Al": [[9.769, 6.025, 9.398], [4.586, 9.963, 0.839], [3.653, 6.131, 3.786], [0.046, 2.769, 5.736], [6.469, 9.47, 4.925], [8.381, 4.603, 6.779], [1.383, 5.682, 0.472]], "B": [[3.34, 7.438, 1.576], [4.292, 0.06, 3.61], [10.216, 9.365, 3.454], [4.953, 3.065, 5.149], [3.662, 7.63, 10.072], [3.941, 9.739, 5.851], [7.905, 8.385, 2.849]], "N": [[9.032, 9.348, 7.429], [0.037, 6.302, 5.923], [9.976, 8.848, 4.822], [5.707, 3.186, 1.602], [3.531, 10.379, 2.317], [7.356, 8.031, 4.14], [0.882, 4.936, 2.031], [4.401, 3.935, 6.164], [3.328, 10.058, 4.615], [1.82, 2.225, 8.369], [4.589, 8.003, 0.885], [6.075, 2.371, 5.716], [2.929, 7.636, 2.928], [6.008, 9.852, 7.864], [2.342, 5.381, 4.744], [9.171, 9.067, 2.541], [0.324, 7.317, 8.52], [0.545, 4.645, 9.661], [9.24, 9.452, 10.092], [1.256, 9.836, 8.684], [7.444, 7.941, 1.581], [0.337, 0.923, 6.142], [7.863, 5.958, 5.487], [2.034, 5.112, 7.444], [8.494, 4.316, 1.768], [6.808, 4.136, 7.841], [1.088, 10.033, 2.992], [2.683, 6.92, 0.404], [1.989, 2.8, 5.814], [8.11, 1.726, 0.859], [3.356, 0.032, 7.09], [6.426, 5.688, 0.12], [7.647, 1.981, 3.256], [9.844, 6.392, 3.545], [9.772, 6.769, 0.731], [3.848, 8.186, 8.772], [7.836, 0.31, 5.728], [2.518, 2.591, 2.388]], "O": [[6.482, 8.265, 9.692], [8.359, 5.863, 8.426], [7.832, 1.064, 8.662], [6.561, 5.643, 2.858], [3.892, 4.996, 2.417], [5.012, 2.097, 8.18], [5.908, 6.708, 7.888], [4.1, 0.253, 9.723], [2.125, 7.964, 6.763], [0.292, 3.873, 4.228], [10.075, 3.77, 7.26], [10.113, 1.528, 9.631], [0.001, 2.28, 2.343], [6.021, 0.335, 1.282], [5.611, 0.108, 3.796], [8.623, 2.983, 5.575], [1.773, 0.805, 0.53], [5.083, 6.452, 4.71], [5.029, 8.948, 5.862], [4.522, 2.809, 3.911]], "Si": [[5.565, 8.232, 8.345], [4.144, 3.417, 2.468], [2.737, 4.322, 6.052], [9.673, 5.608, 2.046], [1.157, 6.646, 7.165], [6.754, 4.659, 1.56], [6.767, 5.559, 8.743], [6.225, 7.357, 0.61], [7.52, 1.941, 4.966], [1.049, 3.895, 8.265], [6.655, 1.683, 1.791], [8.738, 0.805, 10.002], [10.148, 8.913, 8.682], [9.045, 8.35, 0.973], [2.537, 9.209, 3.348], [8.824, 2.635, 2.108], [9.623, 10.055, 5.954], [5.616, 3.216, 7.169], [6.639, 6.385, 4.359], [1.092, 3.462, 2.747], [7.619, 10.349, 7.512], [2.021, 0.913, 2.097], [2.558, 9.016, 7.933], [0.664, 5.561, 4.488], [9.145, 7.122, 4.977], [1.221, 1.031, 9.439], [1.896, 1.44, 6.785], [4.708, 0.54, 8.278]]}}, "structure_relaxed_by_dft": {"cubic_cell_side_angstrom": 10.374, "positions_angstrom": {"Al": [[9.743, 6.023, 9.372], [4.582, 9.945, 0.852], [3.641, 6.115, 3.77], [0.046, 2.769, 5.721], [6.461, 9.437, 4.92], [8.366, 4.585, 6.76], [1.366, 5.677, 0.47]], "B": [[3.318, 7.429, 1.565], [4.282, 0.061, 3.619], [10.188, 9.349, 3.447], [4.941, 3.057, 5.141], [3.637, 7.617, 10.035], [3.947, 9.7, 5.853], [7.875, 8.373, 2.844]], "N": [[9.009, 9.318, 7.412], [0.041, 6.301, 5.908], [9.962, 8.826, 4.814], [5.695, 3.166, 1.603], [3.519, 10.364, 2.321], [7.352, 8.001, 4.142], [0.882, 4.931, 2.027], [4.403, 3.936, 6.157], [3.325, 10.01, 4.623], [1.821, 2.228, 8.347], [4.575, 7.991, 0.879], [6.059, 2.352, 5.709], [2.923, 7.624, 2.918], [5.994, 9.837, 7.859], [2.334, 5.361, 4.728], [9.14, 9.06, 2.536], [0.34, 7.31, 8.507], [0.528, 4.639, 9.644], [9.22, 9.441, 10.069], [1.252, 9.826, 8.645], [7.413, 7.928, 1.578], [0.339, 0.925, 6.121], [7.844, 5.93, 5.482], [2.027, 5.109, 7.43], [8.477, 4.302, 1.765], [6.809, 4.109, 7.831], [1.077, 10.024, 2.987], [2.645, 6.932, 0.393], [1.991, 2.802, 5.799], [8.095, 1.73, 0.85], [3.361, 0.04, 7.081], [6.404, 5.665, 0.115], [7.645, 1.961, 3.253], [9.823, 6.379, 3.538], [9.749, 6.758, 0.726], [3.837, 8.165, 8.738], [7.827, 0.303, 5.715], [2.515, 2.589, 2.374]], "O": [[6.48, 8.223, 9.649], [8.339, 5.859, 8.399], [7.819, 1.077, 8.627], [6.551, 5.627, 2.851], [3.886, 4.995, 2.394], [4.987, 2.102, 8.179], [5.887, 6.677, 7.85], [4.086, 0.253, 9.722], [2.118, 7.959, 6.721], [0.285, 3.864, 4.22], [10.056, 3.77, 7.24], [10.095, 1.538, 9.603], [0.011, 2.271, 2.336], [6.033, 0.304, 1.288], [5.606, 0.115, 3.806], [8.601, 2.974, 5.569], [1.768, 0.789, 0.524], [5.064, 6.424, 4.699], [5.033, 8.902, 5.863], [4.506, 2.81, 3.903]], "Si": [[5.549, 8.205, 8.306], [4.137, 3.41, 2.454], [2.742, 4.323, 6.045], [9.645, 5.599, 2.042], [1.161, 6.638, 7.147], [6.738, 4.639, 1.553], [6.749, 5.539, 8.717], [6.206, 7.336, 0.603], [7.504, 1.927, 4.959], [1.046, 3.891, 8.254], [6.646, 1.666, 1.796], [8.72, 0.813, 9.973], [10.13, 8.898, 8.664], [9.016, 8.34, 0.976], [2.523, 9.193, 3.353], [8.812, 2.626, 2.101], [9.609, 10.03, 5.943], [5.608, 3.204, 7.156], [6.621, 6.357, 4.36], [1.095, 3.462, 2.746], [7.602, 10.323, 7.497], [2.005, 0.916, 2.092], [2.552, 8.998, 7.904], [0.663, 5.558, 4.478], [9.114, 7.105, 4.966], [1.226, 1.034, 9.412], [1.897, 1.44, 6.764], [4.696, 0.542, 8.277]]}}, "notes_on_the_results": {"known_limit": "Over the 6 cells of amorphous Si₆₅Al₁₈B₁₇ oxynitride with 64% N, 3 of the 43 B atoms have only two neighbours. The learned potential's fast quench often leaves such atoms, so boron's coordination here, and the properties that depend on it, needn't be a real glass's."}, "run_times": ["melt and quench on the learned potential PET-MAD-S 1.6 (with VASP's single points, to correct its pressure), 6 runs (98 to 100 atoms): 3,863 to 6,950 s each on 4 vCPUs (AMD EPYC, Intel Xeon).", "r²SCAN+rVV10 relaxation in VASP, 6 runs (98 to 100 atoms): 187 to 362 s each on 16 vCPUs (AMD EPYC).", "r²SCAN response to a field in VASP, 4 runs (98 to 100 atoms): 399 to 912 s each on 16 vCPUs (AMD EPYC, Intel Xeon).", "r²SCAN+rVV10 force constants in VASP, 4 runs (98 to 100 atoms): 431 to 586 s each on 16 vCPUs (AMD EPYC, Intel Xeon).", "r²SCAN+rVV10 elastic constants in VASP, 6 runs (98 to 100 atoms): 522 to 1,029 s each on 16 vCPUs (AMD EPYC, Intel Xeon).", "HSE06 levels in VASP, 4 runs (98 to 100 atoms): 72 to 126 s each on 16 vCPUs (AMD EPYC, Intel Xeon).", "r²SCAN optical spectrum in VASP, 4 runs (98 to 100 atoms): 351 to 690 s each on 16 vCPUs (AMD EPYC)."]}